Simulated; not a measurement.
{"formula": "Pb(SH)Br", "space_group": "C2/m", "property": "refractive index and optical absorption", "method": {"name": "r²SCAN+rVV10 by independent particles, moved to HSE06's gap, without excitons, local fields, phonons or spin–orbit coupling", "program": "dft", "known_error": "In our tests on 54 crystals with direct gaps over 1.2 eV, it missed the refractive index measured below the gap by 3% on average, while Abbe numbers were about a quarter too high, and absorption near the edge was often only half the measured."}, "notes": ["Local fields would lower the index and the absorption most for light polarised perpendicular to its chains. If p, d or f levels of Pb form a band edge, spin–orbit coupling mixes them, which can brighten a weak or forbidden transition, though not one that parity forbids, and can shrink the spread between polarisations.", "The onsets share the error of HSE06's gap. In our tests on ten halides of Tl or Pb, HSE06 without spin–orbit coupling missed the measured gap by 0.3 eV on average, either way.", "In our tests on five halides of Tl or Pb, HSE06's gap with the coupling was 0.4 to 1.0 eV narrower than the measured one.", "Coordinates of k are in the reciprocal axes of the conventional cell.", "The remaining notes are on the crystal's structure and ground state.", "Without spin–orbit coupling, the gap in r²SCAN+rVV10 of a halide of Tl or Pb is typically about 10% too narrow.", "With spin–orbit coupling a gap in r²SCAN+rVV10 is usually too narrow, so it needn't be nearer the real one than the gap without."], "caution": "Some of these results are doubtful; see the notes after them.", "structure": {"cell": {"a": 11.459, "b": 4.27, "c": 8.615, "beta": 117.42}, "sites": [["Pb", "4i", 0.1787, 0, 0.2031], ["H", "4i", 0.0839, 0, 0.632], ["S", "4i", 0.1783, 0, 0.5804], ["Br", "4i", 0.4098, 0, 0.1291]], "relaxed_in": "r²SCAN+rVV10", "starting_structure": "a calculated one, made by putting other elements into a structure from the Materials Project or the Crystallography Open Database and relaxing it with the learned potential PET-OMat"}, "values": {"refractive_index_at_long_wavelengths": 2.38, "electronic_permittivity": 5.65, "refractive_index_at_589_nm": 2.52, "refractive_index_at_589_nm_by_polarisation": {"at 26° from c": 2.49, "at 53° from a": 2.51, "along b": 2.57}, "birefringence_at_long_wavelengths": 0.063, "birefringence_at_589_nm": 0.08, "abbe_number": 12, "onset_of_direct_absorption_at_1_per_μm_eV": 3.1, "onset_above_band_gap_eV": 0.23, "onset_of_direct_absorption_at_10_per_μm_eV": 3.88, "direct_absorption_at_589_nm_per_μm": 0, "efficiency_of_an_ideal_solar_cell_0.5_μm_thick_by_direct_absorption_percent": 3.0}, "ground_state": {"method": "r²SCAN+rVV10", "program": "dft", "energy_above_hull_meV_per_atom": 7, "magnetic_order": "none"}, "notes_on_the_results": {"notes": ["Every transition is moved up by 0.44 eV, which makes the least direct gap 3.10 eV, as in HSE06. The band gap in HSE06 is 2.86 eV, and without phonons nothing is absorbed between the two.", "The transition across r²SCAN+rVV10's least direct gap, at a point near k = (0.92, 0, 0.08), is weak: its Kane energy 2|p|²/m is 0.62 eV, as a mean over polarisations. The first transition at that point whose mean Kane energy is 1 eV or more lies 0.82 eV higher.", "Some polarisation reaches 1 per μm at 3.10 eV, and at 3.65 eV all of them do, a spread of 0.55 eV. The first polarisation lies at 52° from c and the last at 30° from c, 82° apart.", "Up to 10 eV, the mean ε₂, smoothed by 0.1 eV, has a peak of 12 at 5.3 eV.", "Sunlight (AM1.5G) offers 2.7 mA/cm² above the band gap of 2.86 eV, of which a film 500 nm thick on a mirror, with no reflection at its front, absorbs 1.3 by direct transitions. With only the radiative loss of a perfect absorber with that gap, a film's efficiency would be 3.0%.", "Spin–orbit coupling, which is left out, narrows the least direct gap by 0.34 eV, and may move the onsets by as much. A solar cell's efficiency could be far from this one."]}, "run_times": {"this_property": ["HSE06 single point with band energies (8 atoms, 60 k-points, bands at 5 k-points): 7 s on 16 vCPUs (AMD EPYC).", "r²SCAN+rVV10 single point with independent-particle optics (8 atoms, 108 k-points, 64 bands, k·p interpolation between the k-points): 73 s on 4 vCPUs (Intel Xeon).", "r²SCAN+rVV10 single point with independent-particle optics (8 atoms, 108 k-points, 1 k-point for the optics, 17 empty bands): 41 s on 4 vCPUs (Intel Xeon).", "Together these used 9.5 vCPU-minutes."]}}